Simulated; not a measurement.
{"formula": "Cs2TlAgBr6", "space_group": "Fm-3m", "property": "an insulator's gap by self-consistent GW, with excitons in the screening", "method": {"name": "QSGW with the vertex, starting from the crystal as relaxed in HSE06", "program": "VASP 6.6.1; our DFT code", "as_run": ["QSGW with the vertex, by VASP on top of our DFT code's G₀W₀, on the structure that HSE06 relaxed in our DFT code, without spin–orbit coupling or phonons. Starting from HSE06, the levels and orbitals are iterated in both G and the screening, first plainly and then with the attraction between electrons and holes in the screening."], "by_quantity": ["band gap, least direct gap: QSGW with the vertex"], "in_general": "Quasiparticle self-consistent GW, with a vertex that adds the attraction between electrons and holes to its screening, and so removes most of plain QSGW's excess. A like method missed measured gaps by 0.3 eV on average over 101 crystals (Großmann and colleagues, 2025). Spin–orbit coupling and phonons, which both narrow gaps, are left out. Our DFT code calculates the first step and VASP the further cycles. Our own scripts extrapolate the first step in plane waves and k-points, add the cycles' change, corrected for their coarse mesh, and interpolate onto denser bands."}, "notes": ["The attraction between electrons and holes makes the electrons screen more strongly, and that is what narrows the gap.", "Spin–orbit coupling on Tl can narrow the gap by tenths of an eV or more where its p or d states form a band edge, above all a degenerate one."], "caution": "Some of these results are doubtful; see the notes after them.", "values": {"band_gap_by_QSGW_with_the_vertex_in_eV": 0.94, "least_direct_gap_by_QSGW_with_the_vertex_in_eV": 0.94}, "structure": {"cell": {"a": 11.228}, "sites": [["Cs", "8c", 0.25, 0.25, 0.25], ["Tl", "4a", 0, 0, 0], ["Ag", "4b", 0.5, 0.5, 0.5], ["Br", "24e", 0.2464, 0, 0]], "relaxed_in": "HSE06", "starting_structure": "a calculated one from the Materials Project"}, "notes_on_the_results": {"notes": ["QSGW with the vertex, by VASP on top of our DFT code's G₀W₀, on the structure that HSE06 relaxed in our DFT code, without spin–orbit coupling or phonons. Starting from HSE06, the levels and orbitals are iterated in both G and the screening, first plainly and then with the attraction between electrons and holes in the screening.", "Band gap by QSGW with the vertex: 0.94 eV, direct, at Γ. Other k-points, in another valley or along a flat band, lie so near an edge in energy that whether the gap is direct is too close to tell. Taken at face value, the valence band is about as high at X as at Γ.", "Between the two edge states HSE06 gives a gap of 0.14 eV, one step of GW from it gives 0.75, QSGW gives 1.20 and QSGW with the vertex gives 0.94."], "on_the_method": {"caveats": ["The vertex's step is from 4 k-points, with 42 filled bands and 59 empty ones. The numerical error is about ±0.20 eV, its largest part from the cycles' basis."], "uncertainty_of_the_calculation": {"band gap": "0.2 eV"}}}, "run_times": {"this_calculation": ["Our DFT code, G₀W₀@HSE06 quasiparticle energies with their ground state, 2 runs (10 atoms, 850 bands, 100 eV screening cutoff): 13 s (1 k-point) and 44 s (16 k-points) on 4 vCPUs (AMD EPYC).", "Our DFT code, G₀W₀@HSE06 quasiparticle energies with their ground state, 4 runs (10 atoms): from 25 s (3×3×3 k-mesh, 850 bands, 100 eV screening cutoff) to 1.9 min (1 k-point, 3,449 bands, 260 eV screening cutoff) on 16 vCPUs, summing to 3.3 min.", "Our DFT code, r²SCAN single point with band energies (10 atoms, 5×5×5 k-mesh, bands at 4 k-points): 5 s on 4 vCPUs (AMD EPYC).", "Our DFT code, r²SCAN single point (10 atoms, 3×3×3 k-mesh): 4 s on 4 vCPUs (AMD EPYC)."]}}